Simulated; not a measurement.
{"material": "amorphous SiO₂/largely crystalline HfO₂ with an oxide layer of 75% Dy and 25% Na", "family": "dipole layers between amorphous silica and largely crystalline hafnia", "design": {"dopant": "Na", "codopant": "Dy", "share": 75}, "added_cations_1e14_per_cm2": {"Dy": 5.44, "Na": 1.81}, "method": "Learned potentials made this structure. NEP89 quenched the two films, and PET-MAD relaxed them, and then, with every mass set to 25 u, melted the middle of the stack at 5000 K, held it at 3200 K for 4.5 ps, cooled it to 1400 K in 9 ps and then to 100 K, and relaxed it. r²SCAN in our DFT code at 500 eV (PAW, Γ point, dipole correction) then relaxed it for up to 12 steps, towards 0.12 eV/Å. Atoms tagged 0 stayed where the potentials put them, and those tagged 2 moved as one body. The undoped stacks' and crystalline oxides' values were calculated beforehand in our DFT code, with the same PAW files. A threshold shift is the vacuum step of a blank, which is the same stack with a layer of HfO₂, less this stack's. The learned potential is poor for open 4f shells, so it melted Y in place of Dy, and only the DFT relaxation tells the two apart. There Dy is trivalent, with its 4f electrons held in the core, so their levels are left out of the gap.", "check_against_measurements": "This method missed its check: for six elements, differences between mean shifts were 0.32 V off, where 0.25 was allowed and predicting no change gives 0.44. That supports a large change's direction, and not its size. The other quantities are unchecked. Measured with Dy alone, in other stacks: about −0.25 V from a 1 nm cap, of which an unknown share reached the interface (Van Elshocht et al., Journal of Vacuum Science and Technology B 27, 209, 2009). No measured shift was compared for Na.", "limits": "There is no silicon channel, gate metal or fixed charge, and the layer was put at the interface by hand. The potentials have no explicit long-range electrostatics. PET-MAD's energies favour large dipoles more than r²SCAN's do, so it probably exaggerates differences between layers. The slab's free faces can set its gap. The melt's height is fixed by an assumed volume for each oxide, which the added thickness mostly repeats.", "note": "This is one small glass. Its step scatters from glass to glass by 0.6 to 1.2 V, depending on the layer, so only the mean of many is a prediction. A state's shares are as our DFT code divides it among the atoms, and another division would give other shares.", "caution": "Some of these results are doubtful; see the notes after them.", "zero_of_the_shifts": "The blank only adds HfO₂ to HfO₂, which should shift nothing, yet its vacuum step lies 0.26 ± 0.05 V from that of the stack with no layer, for an unknown cause. So the zero of these shifts is unsure by about that much, and those from the blank were mostly more negative than the measured ones.", "threshold_shift_of_all_cells_V": {"mean": -0.84, "standard_error": 0.089, "cells": 127, "mean_from_the_stack_with_no_layer": -0.579}, "r2SCAN": {"vacuum_step_hafnia_less_silica_eV": -0.334, "slab_gap_eV": 4.117, "highest_filled_state_shares": {"Si": 0.0, "O": 0.94, "Hf": 0.05, "Dy": 0.0, "Na": 0.01}, "lowest_empty_state_shares": {"Si": 0.13, "O": 0.66, "Hf": 0.07, "Dy": 0.12, "Na": 0.03}, "threshold_shift_V": -1.084, "largest_force_left_eV_per_angstrom": 0.109, "dopants": {"Dy": {"effective_coordination_number": 5.31, "oxygen_bond_angstrom": 2.265, "share_of_its_oxygens_on_Si": 0.42, "share_of_its_oxygens_on_Hf": 0.58}, "Na": {"effective_coordination_number": 5.13, "oxygen_bond_angstrom": 2.368, "share_of_its_oxygens_on_Si": 0.45, "share_of_its_oxygens_on_Hf": 0.73}}, "Si_O_Si_bridges": 43, "oxygens_on_one_Si": 10, "O_O_bonds": 0}, "structure_from_the_learned_potentials": {"cell_angstrom": [10.5, 10.5, 29.0], "elements": "Si O O Si Si Si Si O O Si Si O Si O O O O O O Si O O Si O O O O Si O Si O Si O O O O O O Si O O O Si O Si O Si Si O Si O Si Si O O Si O O O O O O O Si O Si O O O O O O O O O Hf Hf Hf O O O Hf O Hf O Hf O Hf Hf Hf O O O Hf O O Hf Hf O O Hf Hf O O O Hf O O Hf O O Hf O O O O O Hf Hf O O Hf O O Hf O O Hf Hf O O O O O O O O O O O Hf O O O O O O O Dy O Dy Na Na O O O Dy O Dy Dy O Dy", "tags": "000110000011010101110110011001011111011101001111100011011110010010101010121212222212222122112112112121211122111211212122112212222111211211211122111111111111111111", "positions_angstrom": [[0.76, 0.581, 5.992], [4.452, 4.374, 8.158], [8.65, 3.185, 6.881], [4.395, 3.182, 12.178], [9.71, 4.744, 10.638], [4.683, 7.5, 6.692], [5.706, 1.906, 6.085], [0.191, 9.733, 6.699], [2.17, 0.05, 5.34], [8.631, 1.666, 6.292], [6.144, 6.944, 10.712], [4.493, 7.079, 10.444], [9.533, 9.768, 7.841], [1.978, 6.651, 12.335], [4.379, 6.017, 6.079], [0.067, 3.694, 11.558], [1.183, 1.844, 6.917], [1.575, 0.301, 11.073], [8.198, 4.719, 11.281], [8.066, 0.691, 12.304], [5.341, 3.475, 5.82], [5.742, 10.176, 9.4], [7.646, 3.525, 12.242], [3.704, 10.429, 7.595], [3.813, 7.754, 8.047], [4.11, 9.818, 11.401], [10.404, 6.211, 10.719], [9.352, 4.511, 7.485], [2.787, 3.875, 6.181], [6.597, 2.506, 17.723], [4.206, 8.718, 5.701], [10.366, 3.097, 13.078], [10.32, 9.861, 9.268], [7.713, 3.693, 17.445], [6.031, 3.284, 12.4], [0.632, 4.042, 14.151], [7.197, 1.58, 5.542], [6.505, 8.443, 11.217], [3.297, 4.217, 9.296], [3.967, 3.872, 10.736], [8.646, 0.603, 7.534], [3.667, 1.72, 12.24], [1.56, 3.396, 7.129], [2.054, 3.38, 8.674], [3.25, 7.156, 9.41], [0.294, 1.59, 13.342], [1.064, 7.266, 11.174], [3.162, 0.637, 11.116], [1.981, 7.954, 9.983], [7.62, 7.162, 7.84], [9.89, 1.242, 5.299], [4.726, 0.668, 8.625], [5.714, 9.812, 10.99], [1.916, 0.102, 17.885], [8.622, 8.436, 7.837], [0.131, 9.981, 10.859], [7.02, 6.731, 9.337], [3.728, 1.306, 9.73], [6.541, 1.511, 16.446], [9.582, 4.357, 9.081], [0.354, 4.46, 6.85], [0.302, 8.589, 11.695], [4.675, 0.869, 5.365], [4.265, 4.461, 6.534], [9.239, 10.453, 11.494], [3.661, 10.243, 5.97], [2.622, 5.677, 9.386], [8.454, 5.859, 7.256], [3.742, 4.077, 13.347], [5.608, 1.663, 7.702], [6.512, 0.339, 11.905], [6.298, 7.531, 6.953], [4.768, 5.289, 20.06], [6.522, 1.798, 23.699], [9.875, 0.084, 18.151], [5.084, 1.797, 22.173], [3.518, 7.04, 19.624], [10.34, 5.292, 22.169], [6.197, 0.046, 21.886], [8.967, 5.291, 23.637], [3.671, 7.052, 21.694], [10.334, 1.796, 22.17], [8.135, 0.548, 13.889], [5.082, 8.798, 22.179], [3.669, 0.05, 21.691], [7.67, 0.045, 23.271], [8.929, 3.536, 21.686], [3.486, 7.696, 16.231], [7.672, 7.044, 23.271], [7.673, 3.541, 23.269], [10.013, 7.213, 18.028], [2.965, 1.746, 15.393], [3.711, 8.802, 23.651], [0.967, 5.358, 18.271], [8.197, 2.16, 11.607], [8.922, 7.046, 21.686], [0.843, 8.949, 18.46], [8.606, 0.106, 19.654], [1.27, 8.797, 23.698], [2.296, 1.863, 19.667], [2.42, 7.046, 23.276], [8.718, 3.698, 19.525], [6.206, 3.545, 21.878], [9.995, 1.872, 19.985], [7.512, 8.944, 19.575], [3.699, 3.5, 19.503], [0.956, 3.544, 21.878], [6.528, 5.293, 23.699], [0.796, 1.869, 18.264], [2.365, 5.331, 19.661], [0.879, 5.293, 16.277], [2.422, 3.544, 23.272], [2.302, 8.868, 19.821], [7.428, 7.072, 17.857], [0.949, 7.046, 21.885], [10.117, 9.225, 15.78], [0.947, 0.047, 21.885], [8.584, 7.017, 19.6], [2.418, 0.048, 23.275], [8.963, 8.796, 23.641], [4.64, 7.096, 17.927], [6.01, 8.662, 18.068], [3.713, 1.797, 23.647], [3.678, 3.543, 21.69], [3.497, 0.148, 19.575], [6.198, 7.047, 21.887], [1.276, 5.294, 23.698], [10.334, 8.797, 22.171], [5.089, 5.294, 22.174], [10.106, 5.398, 19.971], [10.168, 3.728, 18.101], [2.258, 3.585, 17.784], [8.919, 0.047, 21.684], [7.605, 5.279, 19.803], [4.872, 8.718, 19.999], [6.523, 8.796, 23.701], [4.746, 1.761, 20.126], [3.477, 6.169, 15.007], [1.27, 1.8, 23.7], [7.561, 9.387, 16.829], [8.821, 7.79, 16.45], [10.499, 1.854, 16.254], [3.716, 5.295, 23.643], [8.963, 1.791, 23.644], [8.868, 6.243, 15.3], [6.039, 6.024, 12.006], [7.46, 1.794, 19.023], [2.086, 7.32, 17.809], [1.241, 0.441, 15.003], [5.213, 8.668, 16.046], [2.495, 3.933, 15.404], [0.506, 6.487, 14.161], [6.088, 5.325, 18.129], [2.769, 9.34, 15.364], [4.75, 10.381, 18.003], [5.164, 3.217, 18.018], [9.479, 4.228, 15.842], [10.052, 8.839, 20.058], [8.606, 0.528, 15.951], [4.01, 6.172, 12.851], [8.713, 3.551, 13.572], [4.57, 0.333, 15.908]]}, "structure_after_r2SCAN": {"cell_angstrom": [10.5, 10.5, 29.0], "elements": "Si O O Si Si Si Si O O Si Si O Si O O O O O O Si O O Si O O O O Si O Si O Si O O O O O O Si O O O Si O Si O Si Si O Si O Si Si O O Si O O O O O O O Si O Si O O O O O O O O O Hf Hf Hf O O O Hf O Hf O Hf O Hf Hf Hf O O O Hf O O Hf Hf O O Hf Hf O O O Hf O O Hf O O Hf O O O O O Hf Hf O O Hf O O Hf O O Hf Hf O O O O O O O O O O O Hf O O O O O O O Dy O Dy Na Na O O O Dy O Dy Dy O Dy", "tags": "000110000011010101110110011001011111011101001111100011011110010010101010121212222212222122112112112121211122111211212122112212222111211211211122111111111111111111", "positions_angstrom": [[0.76, 0.581, 5.992], [4.452, 4.374, 8.158], [8.65, 3.185, 6.881], [4.315, 3.522, 12.193], [9.634, 4.977, 10.557], [4.683, 7.5, 6.692], [5.706, 1.906, 6.085], [0.191, 9.733, 6.699], [2.17, 0.05, 5.34], [8.631, 1.666, 6.292], [6.12, 7.064, 10.7], [4.448, 7.269, 10.447], [9.533, 9.768, 7.841], [1.922, 6.878, 12.186], [4.379, 6.017, 6.079], [-0.003, 4.038, 11.541], [1.183, 1.844, 6.917], [1.651, 0.461, 11.1], [8.113, 5.016, 11.165], [8.112, 1.042, 12.229], [5.341, 3.475, 5.82], [5.673, 10.096, 9.368], [7.523, 3.896, 12.208], [3.704, 10.429, 7.595], [3.813, 7.754, 8.047], [4.214, 10.052, 11.565], [10.309, 6.457, 10.501], [9.352, 4.511, 7.485], [2.787, 3.875, 6.181], [6.423, 3.794, 17.308], [4.206, 8.718, 5.701], [10.227, 3.717, 13.119], [10.294, 9.98, 9.276], [7.533, 4.993, 17.077], [5.945, 3.508, 12.448], [0.448, 4.872, 13.972], [7.197, 1.58, 5.542], [6.48, 8.532, 11.302], [3.266, 4.284, 9.264], [3.949, 3.984, 10.679], [8.646, 0.603, 7.534], [3.636, 2.009, 12.305], [1.56, 3.396, 7.129], [2.054, 3.38, 8.674], [3.204, 7.234, 9.402], [0.042, 2.211, 13.498], [0.98, 7.452, 11.037], [3.237, 0.837, 11.204], [1.925, 8.092, 9.849], [7.62, 7.162, 7.84], [9.89, 1.242, 5.299], [4.726, 0.668, 8.625], [5.768, 9.931, 10.988], [1.695, 1.386, 17.474], [8.622, 8.436, 7.837], [0.176, 10.212, 10.846], [6.99, 6.834, 9.336], [3.812, 1.374, 9.765], [6.461, 2.813, 16.004], [9.582, 4.357, 9.081], [0.354, 4.46, 6.85], [0.244, 8.776, 11.626], [4.675, 0.869, 5.365], [4.265, 4.461, 6.534], [9.414, 10.885, 11.542], [3.661, 10.243, 5.97], [2.598, 5.75, 9.343], [8.454, 5.859, 7.256], [3.675, 4.577, 13.227], [5.608, 1.663, 7.702], [6.68, 0.55, 11.62], [6.298, 7.531, 6.953], [4.54, 6.571, 19.677], [6.276, 3.129, 23.322], [9.682, 1.46, 17.831], [4.838, 3.128, 21.796], [3.254, 8.366, 19.259], [10.094, 6.623, 21.792], [5.951, 1.376, 21.509], [8.721, 6.622, 23.26], [3.425, 8.383, 21.316], [10.088, 3.127, 21.793], [7.992, 0.883, 13.809], [4.836, 10.129, 21.802], [3.423, 1.381, 21.313], [7.424, 1.376, 22.894], [8.683, 4.867, 21.308], [3.442, 8.752, 15.884], [7.426, 8.375, 22.894], [7.427, 4.872, 22.892], [9.794, 8.412, 17.669], [2.983, 2.793, 15.267], [3.465, 10.133, 23.274], [0.762, 6.682, 17.912], [8.155, 2.541, 11.616], [8.677, 8.377, 21.309], [0.566, 10.221, 18.0], [8.358, 1.382, 19.281], [1.024, 10.128, 23.321], [2.09, 3.108, 19.336], [2.174, 8.377, 22.898], [8.487, 5.012, 19.173], [5.96, 4.876, 21.5], [9.721, 3.199, 19.655], [7.278, 10.195, 19.286], [3.524, 4.793, 19.14], [0.71, 4.875, 21.501], [6.282, 6.623, 23.322], [0.56, 3.17, 18.012], [2.115, 6.68, 19.33], [0.727, 6.478, 15.91], [2.176, 4.875, 22.895], [2.078, 10.167, 19.37], [7.237, 8.358, 17.47], [0.703, 8.377, 21.508], [10.174, 10.359, 15.864], [0.701, 1.378, 21.507], [8.374, 8.298, 19.248], [2.172, 1.378, 22.898], [8.717, 10.127, 23.264], [4.475, 8.37, 17.645], [5.833, 9.951, 17.77], [3.467, 3.128, 23.27], [3.432, 4.874, 21.312], [3.305, 1.42, 19.154], [5.952, 8.378, 21.51], [1.03, 6.625, 23.321], [10.088, 10.128, 21.794], [4.843, 6.625, 21.797], [9.868, 6.7, 19.62], [9.97, 5.04, 17.78], [2.085, 4.873, 17.516], [8.673, 1.378, 21.307], [7.369, 6.588, 19.44], [4.633, 10.082, 19.625], [6.277, 10.126, 23.324], [4.541, 3.058, 19.728], [3.474, 7.047, 14.844], [1.024, 3.131, 23.322], [7.454, 10.766, 16.632], [8.59, 9.038, 16.098], [10.431, 3.17, 16.031], [3.47, 6.626, 23.266], [8.717, 3.122, 23.267], [8.754, 7.489, 14.949], [5.977, 6.095, 11.95], [7.232, 3.057, 18.61], [1.912, 8.567, 17.393], [1.307, 1.441, 15.12], [5.174, 9.762, 15.705], [2.313, 4.919, 15.262], [0.409, 7.693, 13.935], [5.887, 6.607, 17.743], [2.746, 10.33, 14.94], [4.581, 11.637, 17.548], [4.988, 4.496, 17.608], [9.328, 5.432, 15.557], [9.819, 10.146, 19.642], [8.57, 1.823, 15.645], [3.983, 6.65, 12.771], [8.538, 4.082, 13.561], [4.678, 1.444, 15.421]]}, "notes_on_the_results": {"known_limit": "Where our DFT code holds a lanthanide's 4f shell in the core, it uses pslibrary's PAW files with an added f projector. That projector was set by agreement with VASP, so a repeat in VASP isn't wholly independent. "}, "run_times": ["melt and quench of 2 cells with the learned potential PET-MAD, 64 runs (162 atoms): 2,286 to 7,151 s each on 4 vCPUs (AMD EPYC, Intel Xeon).", "r²SCAN relaxation in our DFT code, 127 runs (162 atoms): 120 to 1,140 s each on 16 vCPUs (AMD EPYC, Intel Xeon).", "HSE06 single point in our DFT code, 4 runs (162 atoms): 818 to 1,476 s each on 16 vCPUs (Intel Xeon)."]}